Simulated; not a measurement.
{"formula": "C10H9BrN4S", "space_group": "P-1", "property": "refractive index and optical absorption", "method": {"name": "r²SCAN+rVV10 by independent particles, moved to HSE06's gap, without excitons, local fields, phonons or spin–orbit coupling", "program": "dft", "known_error": "In our tests on three crystals of molecules or rare-gas atoms the refractive index was 6 to 9% too high, partly because their relaxed cells are denser than the measured ones."}, "notes": ["Local fields, which are strong in a molecule or a molecular ion, would lower the index most along its bonds, and can halve the birefringence.", "The onsets rest on HSE06's gap, which is too narrow in such crystals, and leave out excitons, which lower a real edge and so take back much of that error, or reverse it. In our two tests, that gap lay 0.3 and 0.4 eV above the measured edge of absorption.", "Coordinates of k are in the reciprocal axes of the conventional cell.", "The remaining notes are on the crystal's structure and ground state.", "In a crystal of molecules, the gap in r²SCAN+rVV10 was typically 35 to 45% narrower than by G₀W₀ in our tests."], "values": {"refractive_index_at_long_wavelengths": 1.9, "electronic_permittivity": 3.62, "refractive_index_at_589_nm": 2.0, "refractive_index_at_589_nm_by_polarisation": {"at 50° from b": 1.58, "at 31° from a": 2.01, "at 36° from c": 2.32}, "birefringence_at_long_wavelengths": 0.602, "birefringence_at_589_nm": 0.738, "abbe_number": 11, "onset_of_direct_absorption_at_1_per_μm_eV": 3.29, "onset_above_band_gap_eV": 0.03, "onset_of_direct_absorption_at_10_per_μm_eV": 3.4, "direct_absorption_at_589_nm_per_μm": 0, "efficiency_of_an_ideal_solar_cell_0.5_μm_thick_by_direct_absorption_percent": 2.3}, "structure": {"cell": {"a": 6.876, "b": 7.534, "c": 11.411, "alpha": 81.64, "beta": 86.53, "gamma": 68.89}, "sites": [["C", "2i", 0.0131, 0.1146, 0.1548], ["C", "2i", 0.0583, 0.7909, 0.4185], ["C", "2i", 0.0813, 0.6799, 0.0356], ["C", "2i", 0.1068, 0.2857, 0.5956], ["C", "2i", 0.1294, 0.8025, 0.9441], ["C", "2i", 0.2136, 0.5936, 0.1311], ["C", "2i", 0.2608, 0.9687, 0.3766], ["C", "2i", 0.3124, 0.8417, 0.9511], ["C", "2i", 0.3936, 0.6351, 0.1361], ["C", "2i", 0.4433, 0.76, 0.0472], ["H", "2i", 0.0614, 0.3494, 0.9681], ["H", "2i", 0.0559, 0.3963, 0.6545], ["H", "2i", 0.1528, 0.1508, 0.1533], ["H", "2i", 0.1464, 0.3478, 0.5095], ["H", "2i", 0.1787, 0.4944, 0.2001], ["H", "2i", 0.2448, 0.1718, 0.6349], ["H", "2i", 0.3518, 0.9349, 0.8797], ["H", "2i", 0.4156, 0.8509, 0.5391], ["H", "2i", 0.4164, 0.2081, 0.9467], ["N", "2i", 0.0309, 0.9966, 0.76], ["N", "2i", 0.0988, 0.9266, 0.3348], ["N", "2i", 0.1843, 0.745, 0.5077], ["N", "2i", 0.3067, 0.8536, 0.4802], ["S", "2i", 0.3733, 0.1264, 0.3186], ["Br", "2i", 0.4261, 0.4803, 0.7331]], "relaxed_in": "r²SCAN+rVV10", "starting_structure": "a measured one from the Crystallography Open Database"}, "ground_state": {"method": "r²SCAN+rVV10", "program": "dft", "energy_above_hull_meV_per_atom": 307, "magnetic_order": "none"}, "notes_on_the_results": {"notes": ["Every transition is moved up by 0.76 eV, which makes the least direct gap 3.29 eV, as in HSE06. The band gap in HSE06 is 3.25 eV, and without phonons nothing is absorbed between the two.", "The transition across r²SCAN+rVV10's least direct gap, at a point near k = (0.48, 0.05, −0.15), is weak: its Kane energy 2|p|²/m is 0.17 eV, as a mean over polarisations. The first transition at that point whose mean Kane energy is 1 eV or more lies 0.70 eV higher.", "Some polarisation reaches 1 per μm at 3.29 eV, and at 3.52 eV all of them do, a spread of 0.24 eV. The first polarisation lies at 43° from a and the last at 52° from b, 80° apart.", "Up to 10 eV, the mean ε₂, smoothed by 0.1 eV, has 6 peaks, of which the lowest in energy and the most prominent are 3.0 at 3.5 eV, 3.9 at 4.3 eV, 4.4 at 5.2 eV and 2.0 at 6.3 eV."]}, "run_times": {"this_property": ["HSE06 single point with band energies (50 atoms, 18 k-points, bands at 7 k-points): 27 s on 32 vCPUs (Intel Xeon).", "r²SCAN+rVV10 single point with independent-particle optics (50 atoms, 40 k-points, 20-point k-mesh for the optics, 210 bands, k·p interpolation between the k-points): 28 s on 16 vCPUs (AMD EPYC).", "r²SCAN+rVV10 single point with independent-particle optics (50 atoms, 40 k-points, 1 k-point for the optics, 72 empty bands): 31 s on 16 vCPUs (AMD EPYC).", "Together these used 30 vCPU-minutes."]}}